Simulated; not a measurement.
{"formula": "RbAg2TeCl8", "space_group": "P-1", "property": "refractive index and optical absorption", "method": {"name": "r²SCAN+rVV10 by independent particles, moved to HSE06's gap, without excitons, local fields, phonons or spin–orbit coupling", "program": "dft", "known_error": "We have no test on magnets, and in our tests on 54 other crystals with direct gaps over 1.2 eV, it missed the refractive index measured below the gap by 3% on average."}, "notes": ["In a magnet one shift for all transitions is crude, and those within an ion's own shell, which colour many such crystals, are missing. If p, d or f levels of Te form a band edge, spin–orbit coupling mixes them, which can brighten a weak or forbidden transition, though not one that parity forbids.", "The onsets share the error of HSE06's gap. We have no test on such magnets, and in our tests on 44 magnetic insulators of 3d metals HSE06 missed the measured gap by 0.7 eV on average.", "The remaining notes are on the crystal's structure and ground state.", "r²SCAN+rVV10 can choose the wrong magnetic order, or give one to a crystal that really has none."], "caution": "Some of these results are doubtful; see the notes after them.", "structure": {"cell": {"a": 6.374, "b": 6.469, "c": 8.701, "alpha": 66.41, "beta": 79.39, "gamma": 80.83}, "sites": [["Rb", "1a", 0, 0, 0], ["Ag", "2i", 0.4169, 0.463, 0.2235], ["Te", "1b", 0, 0, 0.5], ["Cl", "2i", 0.0804, 0.6666, 0.7714], ["Cl", "2i", 0.2426, 0.7761, 0.34], ["Cl", "2i", 0.3041, 0.1966, 0.5211], ["Cl", "2i", 0.5156, 0.7768, 0.9559]], "relaxed_in": "r²SCAN+rVV10", "starting_structure": "a calculated one from the Alexandria database"}, "values": {"refractive_index_at_long_wavelengths": 5.48, "electronic_permittivity": 46.2, "refractive_index_at_589_nm": 2.02, "refractive_index_at_589_nm_by_polarisation": {"at 39° from c": 1.88, "at 49° from b": 1.99, "at 34° from a": 2.18}, "birefringence_at_long_wavelengths": 8.901, "birefringence_at_589_nm": 0.305, "abbe_number": null, "onset_of_direct_absorption_at_1_per_μm_eV": 0.24, "onset_above_band_gap_eV": 0.0, "onset_of_direct_absorption_at_10_per_μm_eV": 0.29, "direct_absorption_at_589_nm_per_μm": 3.8, "efficiency_of_an_ideal_solar_cell_0.5_μm_thick_by_direct_absorption_percent": 2.7}, "ground_state": {"method": "r²SCAN+rVV10", "program": "dft", "energy_above_hull_meV_per_atom": 80, "magnetic_order": "antiferromagnetic"}, "notes_on_the_results": {"notes": ["Every transition is moved up by 0.09 eV, which makes the least direct gap 0.24 eV, as in HSE06. That is also its band gap.", "The transition across r²SCAN+rVV10's least direct gap is weak: its Kane energy 2|p|²/m is 0.29 eV, as a mean over polarisations. The first transition at that point whose mean Kane energy is 1 eV or more lies 2.58 eV higher. But absorption is strong just above that gap, so the transition across the least direct gap doesn't describe the edge.", "The polarisations' onsets lie close together: their spread, from where one reaches 1 per μm to where all do, is 0.07 eV.", "Up to 7 eV, the mean ε₂, smoothed by 0.1 eV, has 5 peaks, of which the lowest in energy and the most prominent are 71 at 0.3 eV, 3.8 at 2.7 eV, 4.2 at 4.0 eV and 3.3 at 5.4 eV.", "Light of 589 nm lies above the direct gap, so the index there is the real part of a complex one, which we haven't tested and which can change fast with the wavelength. The mean index rises by 0.6536 from 656 to 486 nm, for an Abbe number of 1.6, which doesn't count, since the crystal absorbs at or near those wavelengths.", "The mean indices, the absorption, its onsets and the efficiency are from n and k averaged over the three principal polarisations, whose permittivities are the eigenvalues of the complex tensor. The electronic permittivity is the mean of those eigenvalues in the static limit, and so needn't be the mean index squared. At 589 nm the three polarisations have indices of 1.88, 2.01 and 2.17, and coefficients 4πk/λ of 2.9, 8.0 and 0.58 per μm. The principal polarisations aren't all linear here, so their indices differ from those of linear ones, which give the birefringence. Where the polarisations differ much, a real film or powder can be far from their mean, depending on its grains' size and orientation.", "Sunlight (AM1.5G) offers 69.0 mA/cm² above the band gap of 0.24 eV, of which a film 500 nm thick on a mirror, with no reflection at its front, absorbs 68.6. With only the radiative loss of a perfect absorber with that gap, a film's efficiency would be 2.7%.", "Part of the solar current comes from photon energies at which a polarisation has a negative ε₁, and a flat face would reflect over 90% of its light. Leaving those k out would lower the efficiency from 2.7 to 1.8%.", "Where absorption is strong near so narrow a direct gap, a small error in that gap changes the index greatly, even at long wavelengths. So the index, the permittivity and any birefringence may be far off.", "The remaining notes are on the crystal's structure and ground state.", "The crystal's relaxation moved far from the starting structure.", "In r²SCAN+rVV10, a gap as narrow as this crystal's is often half the real one, or less."]}, "run_times": {"this_property": ["HSE06 single point with band energies, 3 runs (24 atoms, 18 k-points, spin-polarised): from 65 s (bands at 7 k-points) to 2.2 min (bands at 11 k-points) on 32 vCPUs (Intel Xeon), summing to 4.8 min.", "PBEsol+U single point (24 atoms, 6 k-points, spin-polarised): 24 s on 4 vCPUs (Intel Xeon).", "HSE06 single point (24 atoms, 18 k-points, spin-polarised): 53 s on 32 vCPUs (Intel Xeon).", "r²SCAN+rVV10 single point with independent-particle optics (24 atoms, 160 k-points, 80-point k-mesh for the optics, 234 bands, k·p interpolation between the k-points, spin-polarised): 3.4 min on 16 vCPUs (Intel Xeon).", "r²SCAN+rVV10 single point with independent-particle optics (24 atoms, 160 k-points, 1 k-point for the optics, 31 empty bands, spin-polarised): 57 s on 16 vCPUs (AMD EPYC).", "Together these used 4.2 vCPU-hours."]}}